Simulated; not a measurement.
{"formula": "Ba2Cu2Te2S", "space_group": "C2/m", "property": "effective masses", "method": {"name": "r²SCAN+rVV10 without spin–orbit coupling or phonons, as the bare bands' conductivity masses, averaged over each edge's carriers at 300 K", "program": "The DFT code and BoltzTraP2 26.3.1", "known_error": "In our tests against HSE06 with spin–orbit coupling, r²SCAN's mean masses were 8% off for the electrons of 12 semiconductors and 13% off for the holes of nine, which were mostly too light."}, "notes": ["A carrier's mass is the harmonic mean over directions.", "The distance to the next band is the least at one k-point, among the states within 0.1 eV of the edge.", "Spin–orbit coupling on its heavy atoms can change the masses markedly.", "Coordinates of k are in the reciprocal axes of the conventional cell.", "The remaining notes are on the crystal's structure and ground state.", "r²SCAN+rVV10 puts Cu's and Ag's filled d levels too high, so such a compound's gap is typically 0.6 to 1.1 eV too narrow, and can close.", "With spin–orbit coupling a gap in r²SCAN+rVV10 is usually too narrow, so it needn't be nearer the real one than the gap without."], "caution": "Some of these results are doubtful; see the notes after them.", "values": {"electron_mass_mₑ": 0.53, "electron_masses_by_direction_mₑ": {"along b": 0.31, "at 4° from c": 0.5, "at 4° from the normal to the bc plane": 2.5}, "electron_density_of_states_mass_mₑ": 0.78, "effective_density_of_conduction_states_at_300_K_per_cm3": 1.7e+19, "conduction_bottom_at": "zone-boundary point k = (1, 0, 0)", "distance_to_the_next_conduction_band_eV": 0.94, "hole_mass_mₑ": 0.72, "hole_masses_by_direction_mₑ": {"along b": 0.3, "at 4° from c": 1.4, "at 4° from the normal to the bc plane": 5.3}, "hole_density_of_states_mass_mₑ": 2.5, "effective_density_of_valence_states_at_300_K_per_cm3": 1e+20, "valence_top_at": "near k = (0.53, 0, −0.05)", "distance_to_the_next_valence_band_eV": 0.01}, "structure": {"cell": {"a": 12.749, "b": 4.339, "c": 8.032, "beta": 121.05}, "sites": [["Ba", "4i", 0.4572, 0, 0.7068], ["Cu", "4i", 0.2044, 0, 0.0657], ["Te", "4i", 0.1868, 0, 0.7189], ["S", "2a", 0, 0, 0]], "relaxed_in": "r²SCAN+rVV10", "starting_structure": "a calculated one from the Alexandria database"}, "ground_state": {"method": "r²SCAN+rVV10", "program": "dft", "energy_above_hull_meV_per_atom": 31, "magnetic_order": "none"}, "notes_on_the_results": {"notes": ["HSE06 puts the valence top at Γ, so the holes' masses may differ from these.", "With spin–orbit coupling the valence top is at Γ, so the holes' masses may differ from these."]}, "run_times": {"this_property": ["r²SCAN+rVV10 single point with band energies, 2 runs (7 atoms, 48 k-points): 5 s (bands at 1 k-point) and 16 s (bands at 85 k-points) on 4 vCPUs (AMD EPYC).", "r²SCAN+rVV10 single point with band energies, 4 runs (7 atoms, 48 k-points): from 9 s (bands at 257 k-points) to 11 s (bands at 276 k-points) on 16 vCPUs (AMD EPYC), summing to 39 s.", "BoltzTraP2, band interpolation and Boltzmann transport (7 atoms, 4 bands, 594 irreducible k-points): 7 s on 4 vCPUs (AMD EPYC).", "Together these used 12 vCPU-minutes."]}}